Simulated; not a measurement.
{"material": "amorphous As₂₇Sb₂₃Se₅₀", "nominal_atomic_percent": {"As": 27.0, "Sb": 23.0, "Se": 50.0}, "how_its_cells_were_made": "A learned potential (a NEP) cooled 6 melts of about 100 atoms (starting temperature 1200 K) at 0.7 K/ps, under 0.3 GPa, and another, PET-MAD, annealed them. VASP, in r²SCAN+rVV10 without spin, then relaxed each glass's atoms and volume at 0 K. The melts were cooled under a load, which was chosen to bring six trial glasses near their measured densities. So fast a quench leaves more disorder than a real glass has, and the composition may really crystallise or unmix.", "cell": "Number 6 of 6. One cell's values scatter about the glass's.", "atoms_in_the_cell": {"As": 27, "Sb": 23, "Se": 50}, "structure": {"method": "A learned potential's quench, last relaxed in r²SCAN+rVV10 by our DFT code.", "cubic_cell_side_angstrom": 14.227, "positions_angstrom": {"As": [[10.97, 12.31, 13.25], [12.39, 10.81, 9.81], [9.11, 5.33, 2.11], [13.51, 1.67, 4.62], [9.79, 3.2, 8.52], [9.61, 10.32, 13.76], [6.29, 2.8, 7.38], [3.54, 5.51, 6.91], [7.63, 5.15, 0.06], [12.0, 3.87, 7.57], [3.51, 11.32, 7.86], [9.33, 1.97, 5.24], [8.79, 4.13, 6.38], [0.67, 2.89, 10.01], [12.56, 12.54, 0.99], [7.33, 2.67, 0.3], [6.41, 9.54, 0.19], [6.84, 7.19, 9.58], [2.85, 7.87, 6.39], [1.7, 3.92, 14.21], [6.98, 5.37, 3.48], [3.83, 10.5, 4.53], [10.89, 5.3, 5.85], [12.83, 12.37, 11.64], [11.67, 1.79, 6.33], [10.12, 11.83, 10.09], [14.08, 1.23, 11.66]], "Sb": [[4.19, 9.15, 11.51], [2.77, 0.91, 2.07], [9.57, 12.66, 3.72], [0.03, 7.24, 13.17], [12.38, 13.9, 7.88], [11.42, 8.46, 1.32], [1.12, 11.68, 12.27], [3.34, 5.64, 10.28], [9.6, 8.53, 11.66], [5.79, 12.35, 4.68], [1.09, 13.02, 5.51], [7.32, 2.16, 10.89], [13.83, 8.99, 4.68], [12.84, 4.3, 2.12], [4.81, 14.01, 13.44], [0.97, 7.27, 8.29], [4.83, 2.46, 5.06], [7.73, 8.98, 4.89], [2.79, 9.02, 1.5], [11.55, 3.93, 11.76], [11.16, 0.63, 0.71], [10.14, 7.37, 7.53], [6.26, 13.33, 8.93]], "Se": [[0.23, 9.53, 0.19], [7.59, 0.9, 6.61], [11.83, 1.56, 10.57], [4.2, 10.65, 14.14], [14.09, 2.48, 0.72], [6.83, 2.94, 3.47], [8.69, 9.94, 9.66], [5.8, 5.96, 1.45], [6.54, 7.95, 12.67], [4.9, 8.75, 3.34], [10.15, 9.33, 5.78], [12.69, 12.64, 5.62], [3.79, 4.79, 4.64], [8.92, 13.87, 1.55], [9.82, 5.07, 10.06], [3.16, 6.89, 12.58], [3.47, 3.35, 1.56], [13.11, 8.22, 7.11], [12.43, 7.23, 3.39], [2.3, 0.35, 13.8], [11.67, 6.49, 13.81], [1.52, 7.29, 4.46], [0.99, 5.93, 1.12], [4.19, 12.23, 10.07], [0.91, 1.25, 6.43], [9.96, 12.94, 7.95], [5.48, 2.46, 12.89], [11.6, 11.27, 2.76], [4.84, 8.33, 9.0], [1.19, 13.9, 10.46], [12.11, 8.68, 10.84], [9.11, 2.27, 12.95], [11.09, 2.35, 2.7], [4.04, 13.32, 6.57], [7.5, 11.4, 13.29], [13.85, 4.92, 10.84], [7.49, 6.83, 7.22], [7.79, 10.88, 3.01], [5.23, 14.23, 1.75], [2.84, 3.2, 11.03], [5.06, 1.47, 9.04], [7.62, 13.86, 11.11], [8.94, 7.74, 1.94], [1.12, 11.58, 7.66], [2.1, 11.1, 2.87], [1.28, 4.8, 7.43], [14.1, 3.96, 4.42], [6.59, 10.72, 6.53], [1.59, 9.84, 10.54], [5.89, 5.06, 10.31]]}}, "density": {"method": "The volume that VASP's r²SCAN+rVV10 gave after the learned potential's quench.", "known_error": "It was about 4% under the measured density in 32 chalcogenide glasses and films.", "g_per_cm3": 5.06}, "thermal_conductivity": {"method": "Calculated by the harmonic theory of Allen and Feldman, in r²SCAN+rVV10 without spin, by our plane-wave PAW DFT code. That relaxed the cell's atoms again at its volume, to 0.003 eV/Å, and found its force constants by perturbation theory, at 300 eV and Γ. They were interpolated to 4×4×4 wavevectors, with the long-ranged forces of the Born charges. A mode's diffusivity sums its couplings to the others by the heat flux, and we gave that sum's delta function a Gaussian's standard deviation of 0.36 meV, which is four spacings of the lower half of the modes. The modes have Bose–Einstein statistics, and the structure is frozen at every temperature. Anharmonicity, the long free paths of sound waves, any electrons' heat and a film's interfaces are left out.", "known_error": "It usually reads low, and it failed its check on changes. For about 35 chalcogenide glasses and films at room temperature, it gave a median of about 0.75 of the measured value, and 0.6 to 1.15 for eight in ten. Most bulk selenides read about 0.7, as did Ge₂Sb₂Te₅, the best-measured film, while one laboratory's films and two Te-rich glasses mostly read high. It followed the changes among bulk Ge–Ga–Se glasses, but among like tellurides it did worse than assuming none. Other temperatures are unchecked, and many such glasses soften or crystallise below 600 K.", "at_300_k_w_per_m_k": 0.166, "along_x_y_and_z_at_300_k_w_per_m_k": [0.183, 0.162, 0.153], "by_temperature_w_per_m_k": {"100 K": 0.15, "150 K": 0.159, "200 K": 0.163, "250 K": 0.165, "300 K": 0.166, "400 K": 0.167, "500 K": 0.168, "600 K": 0.168}}, "dielectric_response": {"method": "Perturbation theory in r²SCAN+rVV10 by our DFT code, on one shifted k-point, with the ions' part from the harmonic modes at Γ. One soft mode can dominate that part in a cell.", "known_error": "These weren't checked against measurements, and defect levels in a quenched cell's gap can inflate them. In 99 chalcogenide cells the electronic constant was a median 6% above that of a method in VASP, and the static one 9%. In this cell, the program warned that the k-points may be too few for this response.", "electronic_dielectric_constant": 11.2, "static_dielectric_constant": 20.9, "mean_born_charges_e": {"As": 0.91, "Sb": 3.03, "Se": -1.89}}, "run_times": ["r²SCAN+rVV10 relaxation, perturbation theory with a field and Allen–Feldman sums in our DFT code (100 atoms): 1,040 s on 16 vCPUs (AMD EPYC)."]}